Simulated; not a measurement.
{"formula": "V5Ge", "space_group": "Cmmm", "property": "magnetic ground state among collinear orders", "method": {"name": "r²SCAN", "program": "dft", "known_error": "On metals of V to Ni other than oxides and halides in our tests, it told rightly whether a magnet has a net moment or is an antiferromagnet in 82 of 96, made strong magnets' net moments 14% too large on average, and gave moments to 13 of 22 that have no magnetic order. Its competing phases and elements may have used any of our builds. Put on one zero, their energies agreed within 0.13 meV per atom in nine of ten, but about one magnetic run in fifty ended in another state."}, "notes": ["The moments are spins alone, and a site's is that within a sphere whose radius is about 0.4 of its atom's shortest bond.", "A label such as V3 counts that element's sites, in the structure's order.", "Plain r²SCAN's moments in the antiferromagnetic metals that we tested were about right where the measured ones are large, but 1 to 2 μB too high where those are about 2 μB or less. Plain r²SCAN also gives moments, small or large, to many metals that have no magnetic order."], "caution": "Some of these results are doubtful; see the notes after them.", "structure": {"cell": {"a": 4.254, "b": 8.829, "c": 4.278}, "sites": [["V", "2a", 0, 0, 0], ["V", "4i", 0, 0.3281, 0], ["V", "4j", 0, 0.1721, 0.5], ["Ge", "2c", 0.5, 0, 0.5]], "relaxed_in": "r²SCAN", "starting_structure": "a calculated one from the Alexandria database"}, "values": {"magnetic_order": "antiferromagnetic", "kind_of_order_is_decided_in_this_method": false, "net_moment_μB_per_formula_unit": 0.0, "site_moments_μB": {"V3": [0.25, -0.25]}}, "ground_state": {"method": "r²SCAN", "program": "dft", "energy_above_hull_meV_per_atom": 91}, "notes_on_the_results": {"notes": ["Another structure of this formula, one from Alexandria in space group Cmmm too but with its atoms arranged differently, lies 43 meV per atom below the crystal.", "The magnetic order is undecided, since the lowest states are too close to rank with confidence. The values are for one of them. Spins are parallel out to 2.53 Å, and opposed in all of the V3–V3 pairs at 3.04 Å and in none at 4.25 Å. Only some starts reach its moments, and DFT often gives such a metal moments that the real one lacks, so this one's may not be real.", "This is the lowest state found from 11 collinear starts. With the full k-points, and relaxed only where that promised a gain, this state lies 0.5 meV per magnetic atom below parallel spins. Relaxing this order promised next to no gain, so its structure is the one to which the parallel start relaxed. The atoms that count as magnetic here are 2/5 of the V."]}}